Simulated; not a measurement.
{"series": "surface segregation, as the crystal changes (dopant: Cd; its sublattice: cation sites; face: (001)-2×2; cover: H)", "what_changes": "the crystal", "about": "These values are gathered from the members' own records, and the series may have further members that aren't given here. A pair of members is compared in the methods that have both. The methods disagree on it if two put it in opposite orders, each by more than any stated margin, and it's otherwise too close to tell if one is within that margin. Signs are counted likewise. A percentage is null where the mean size is within the margin. Agreement between methods doesn't show that they're right.", "quantities": [{"quantity": "the segregation energy from a deep layer to the lowest site in the outermost layer of the atoms that it replaces, with any cover left in place, in eV", "methods_and_checks": ["Plane-wave PAW DFT on slabs in the DFT code, with no zero-point terms. The structures were relaxed with r²SCAN+rVV10, and any other method is a single point on those. This sort of step missed our check against measurements. Against 6 measured segregation enthalpies on Si(001) and Ge(001), r²SCAN+rVV10 was off by 0.29 eV on average (53% of their mean size), and too low in 4. On the same structures the error was 0.30 eV (53%) in HSE06-D3(BJ), 0.26 eV (47%) in rev-vdW-DF2, 0.28 eV (51%) in RPBE. Of 9 differences over 0.3 eV between those cases, r²SCAN+rVV10 had the right sign in 8, and was off by 0.39 eV (72%) on average. The references are all one laboratory's, from growth that may not have reached equilibrium, and no compound was checked. RPBE has no dispersion term, so can put a state that dispersion binds, as it does a large adsorbed molecule, far too high. The methods' agreement is therefore also counted without it. "], "members": [{"member": "GaP", "note": "Its own record lists a doubt. On a finer k-mesh, r²SCAN+rVV10 gives -0.46 eV.", "r²SCAN+rVV10": -0.51, "HSE06-D3(BJ)": -0.58, "rev-vdW-DF2": -0.49, "RPBE": -0.54}, {"member": "InP", "note": "Its own record lists a doubt. The program warned of one of its states in HSE06-D3(BJ).", "r²SCAN+rVV10": -0.34, "HSE06-D3(BJ)": -0.4, "rev-vdW-DF2": -0.31, "RPBE": -0.37}], "agreement": {"margin": 0.03, "all methods but RPBE": {"on_each_member's_sign": {"agree": 2, "disagree": 0}, "on_each_pair's_order": {"agree": 1, "disagree": 0}}, "all methods": {"on_each_member's_sign": {"agree": 2, "disagree": 0}, "on_each_pair's_order": {"agree": 1, "disagree": 0}}, "HSE06-D3(BJ) against r²SCAN+rVV10": {"on_each_member's_sign": {"agree": 2, "disagree": 0}, "on_each_pair's_order": {"agree": 1, "disagree": 0}, "mean_difference": -0.065, "mean_absolute_difference_as_percent_of_the_mean_size": 15.3, "mean_absolute_difference_in_changes_between_members_as_percent_of_their_mean_size": 5.9}, "rev-vdW-DF2 against r²SCAN+rVV10": {"on_each_member's_sign": {"agree": 2, "disagree": 0}, "on_each_pair's_order": {"agree": 1, "disagree": 0}, "mean_difference": 0.025, "mean_absolute_difference_as_percent_of_the_mean_size": 5.9, "mean_absolute_difference_in_changes_between_members_as_percent_of_their_mean_size": 5.9}, "RPBE against r²SCAN+rVV10": {"on_each_member's_sign": {"agree": 2, "disagree": 0}, "on_each_pair's_order": {"agree": 1, "disagree": 0}, "mean_difference": -0.03, "mean_absolute_difference_as_percent_of_the_mean_size": 7.1, "mean_absolute_difference_in_changes_between_members_as_percent_of_their_mean_size": 0.0}}}, {"quantity": "the segregation energy from a deep layer to the lowest site in the second outermost layer of the atoms that it replaces, with any cover left in place, in eV", "methods_and_checks": ["Plane-wave PAW DFT on slabs in the DFT code, with no zero-point terms. The structures were relaxed with r²SCAN+rVV10, and any other method is a single point on those. This sort of step missed our check against measurements. Against 6 measured segregation enthalpies on Si(001) and Ge(001), r²SCAN+rVV10 was off by 0.29 eV on average (53% of their mean size), and too low in 4. On the same structures the error was 0.30 eV (53%) in HSE06-D3(BJ), 0.26 eV (47%) in rev-vdW-DF2, 0.28 eV (51%) in RPBE. Of 9 differences over 0.3 eV between those cases, r²SCAN+rVV10 had the right sign in 8, and was off by 0.39 eV (72%) on average. The references are all one laboratory's, from growth that may not have reached equilibrium, and no compound was checked. RPBE has no dispersion term, so can put a state that dispersion binds, as it does a large adsorbed molecule, far too high. The methods' agreement is therefore also counted without it. "], "members": [{"member": "GaP", "note": "Its own record lists a doubt. On a finer k-mesh, r²SCAN+rVV10 gives -0.4 eV.", "r²SCAN+rVV10": -0.42, "HSE06-D3(BJ)": -0.44, "rev-vdW-DF2": -0.4, "RPBE": -0.44}, {"member": "InP", "note": "Its own record lists a doubt. The program warned of one of its states in HSE06-D3(BJ).", "r²SCAN+rVV10": -0.29, "HSE06-D3(BJ)": -0.33, "rev-vdW-DF2": -0.28, "RPBE": -0.33}], "agreement": {"margin": 0.03, "all methods but RPBE": {"on_each_member's_sign": {"agree": 2, "disagree": 0}, "on_each_pair's_order": {"agree": 1, "disagree": 0}}, "all methods": {"on_each_member's_sign": {"agree": 2, "disagree": 0}, "on_each_pair's_order": {"agree": 1, "disagree": 0}}, "HSE06-D3(BJ) against r²SCAN+rVV10": {"on_each_member's_sign": {"agree": 2, "disagree": 0}, "on_each_pair's_order": {"agree": 1, "disagree": 0}, "mean_difference": -0.03, "mean_absolute_difference_as_percent_of_the_mean_size": 8.5, "mean_absolute_difference_in_changes_between_members_as_percent_of_their_mean_size": 15.4}, "rev-vdW-DF2 against r²SCAN+rVV10": {"on_each_member's_sign": {"agree": 2, "disagree": 0}, "on_each_pair's_order": {"agree": 1, "disagree": 0}, "mean_difference": 0.015, "mean_absolute_difference_as_percent_of_the_mean_size": 4.2, "mean_absolute_difference_in_changes_between_members_as_percent_of_their_mean_size": 7.7}, "RPBE against r²SCAN+rVV10": {"on_each_member's_sign": {"agree": 2, "disagree": 0}, "on_each_pair's_order": {"agree": 1, "disagree": 0}, "mean_difference": -0.03, "mean_absolute_difference_as_percent_of_the_mean_size": 8.5, "mean_absolute_difference_in_changes_between_members_as_percent_of_their_mean_size": 15.4}}}]}